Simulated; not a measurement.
{"formula": "ErCuS2", "space_group": "Pnma", "property": "self-trapping of a carrier as a small polaron", "of": {"carrier": "hole"}, "method": {"name": "r²SCAN supercell at one k-point, searched from several distortions in PBEsol, with the carrier's self-interaction avoided by taking its energy from an orbital of the distorted, neutral cell and its forces from a run with a twentieth of it", "program": "VASP 6.6.1, with our DFT code for the permittivities", "known_error": "In 34 cases in oxides and halides, of which only three were free holes, it agreed with measurement on whether a carrier traps itself."}, "notes": ["The remaining notes are on the crystal's structure and ground state.", "Er is calculated as trivalent, with its 4f electrons held in the core, so their moment and levels are left out. Its PAW file is pslibrary's, regenerated with an added f projector that was set by agreement with VASP.", "r²SCAN puts Cu's and Ag's filled d levels too high, so such a compound's gap is typically 0.6 to 1.1 eV too narrow, and can close."], "values": {"trapping_energy_eV": 0.0}, "structure": {"cell": {"a": 13.278, "b": 3.911, "c": 6.214}, "sites": [["Er", "4c", 0.1341, 0.25, 0.0003], ["Cu", "4c", 0.4556, 0.25, 0.1215], ["S", "4c", 0.2956, 0.25, 0.2595], ["S", "4c", 0.4603, 0.25, 0.744]], "relaxed_in": "r²SCAN", "starting_structure": "a measured one from the Crystallography Open Database"}, "ground_state": {"method": "r²SCAN", "program": "our DFT code", "energy_above_hull_meV_per_atom": 0, "magnetic_order_without_4f_moments": "none"}, "notes_on_the_results": {"notes": ["The supercell has 64 atoms, and its images lie 10.0 Å apart. In that cell, at one mean-value k-point, away from Γ, VASP relaxed six starting distortions with PBEsol, in which none bound the hole, and then the likeliest of them with r²SCAN. In r²SCAN, at that k-point, the undistorted cell's highest filled orbital is 56% on Cu, 38% on S and 6% on Er, counting only what lies within spheres about the atoms.", "No self-trapped hole was found. From the likeliest starting structure it spread too far to count as localised in both functionals, even when the forces that it exerts on the atoms were artificially increased. So the trapping energy is given as 0. A large polaron, wider than the cell, isn't ruled out.", "A starting distortion around a single atom was calculated for Cu and S, and for no other element. The 4f shell of Er is frozen, so the hole can't go into it here. If it does in the real crystal, it is trapped more deeply."]}, "run_times": {"this_property": ["Our DFT code, r²SCAN single point (16 atoms, 30 k-points): 10 s on 4 vCPUs (AMD EPYC).", "Our DFT code, r²SCAN DFPT Γ-point phonons, permittivity and Born charges with their ground state (16 atoms, 48 k-points, 384-point k-mesh for the field's response in a reduced basis): 8.5 min on 16 vCPUs (AMD EPYC).", "pydefect, finite-size charge corrections, 3 runs: 2 s each on 4 vCPUs (AMD EPYC), summing to 6 s."]}}